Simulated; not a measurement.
{"formula": "TiVWMo", "space_group": "F-43m", "property": "orbital make-up of the electronic states", "method": {"name": "r²SCAN, with Löwdin's projections of the states", "program": "our DFT code", "known_error": "In our tests on 61 crystals, our DFT code and VASP agreed within 0.05 eV on a centre and 1 point on a share nine times in ten, but another choice of orbitals often changes a share by 10 to 60% of itself, and typically moves a centre by 0.1 eV, or by 0.3 for an early metal's d and 0.7 for a metal's p."}, "notes": ["Our DFT code projects the states on free atoms' orbitals, made orthogonal by Löwdin's method, and our own script averages over energy, so counts and shares are approximate.", "A shell's centre is the mean energy of the middle 80% of its filled states, over all its element's atoms, and its marks are the means around their 10% and 90% points. Its count includes its share of the bonds, so a formally empty shell has one too.", "Energies are from the Fermi level, and states are counted down to −17 eV. A shell may have gaps between its marks, so its centre is a mean and needn't be a level. Weight in a distant band can pull a mark far out, and the centre too.", "Densities of states are of both spins, and are converged to about 5%, except beside narrow peaks and in dips. Those at the Fermi level are averaged over about 0.1 eV, so beside a steep edge they take in its tail.", "The rest of the states lies in shells that aren't named, such as most elements' outer s, or in no orbital, as between the atoms. Most metals' empty p shells aren't projected on, so their neighbours' counts and shares take in part of that weight.", "These states are calculated without spin–orbit coupling, which would split W 5d.", "The remaining notes are on the crystal's structure and ground state.", "r²SCAN can give a metal moments that are too large, or that the real one lacks, and can choose the wrong order."], "caution": "The crystal's structure or ground state is in some doubt; see the notes after the results.", "structure": {"cell": {"a": 6.267}, "sites": [["Ti", "4a", 0, 0, 0], ["V", "4c", 0.25, 0.25, 0.25], ["W", "4b", 0.5, 0.5, 0.5], ["Mo", "4d", 0.75, 0.75, 0.75]], "relaxed_in": "r²SCAN", "starting_structure": "a calculated one from the Alexandria database"}, "values": {"filled_shells": {"Ti 3d": {"electrons_per_atom": 2.9, "centre_eV": -1.64, "lower_mark_eV": -3.7, "upper_mark_eV": -0.3}, "V 3d": {"electrons_per_atom": 3.9, "centre_eV": -1.57, "lower_mark_eV": -3.4, "upper_mark_eV": -0.4}, "W 5d": {"electrons_per_atom": 5.0, "centre_eV": -2.32, "lower_mark_eV": -3.8, "upper_mark_eV": -0.8}, "Mo 4d": {"electrons_per_atom": 5.4, "centre_eV": -2.22, "lower_mark_eV": -3.9, "upper_mark_eV": -0.6}}, "states_at_the_fermi_level_per_eV_per_atom": 0.81, "mean_states_per_eV_per_atom_in_ranges_from_the_fermi_level": {"−1.5 to 0 eV": 1.2, "−0.3 to 0 eV": 0.86, "0 to 0.3 eV": 0.92, "0 to 1.5 eV": 0.64}, "shares_at_the_fermi_level_percent": {"V 3d": 29, "Ti 3d": 26, "Mo 4d": 15, "W 5d": 13, "the rest": 17}, "states_at_the_fermi_level_per_eV_per_atom_of_its_element": {"Ti 3d": 0.83, "V 3d": 0.95, "W 5d": 0.43, "Mo 4d": 0.49}}, "ground_state": {"method": "r²SCAN", "program": "our DFT code", "energy_above_hull_meV_per_atom": 30, "magnetic_order": "antiferromagnetic"}, "notes_on_the_results": {"notes": ["Within 1.5 eV of the Fermi level the density of states, per eV and atom and averaged over about 0.1 eV, is highest (1.63) at −0.70 eV. It stays above half of that from −2.38 to −0.08 eV, which reaches beyond those 1.5 eV. Within 1.5 eV of the Fermi level it is lowest (0.39) at +1.20 eV.", "The remaining notes are on the crystal's structure and ground state.", "In its magnetic order, a distortion strains the crystal by up to 0.4%, which is averaged out in the structure that is given."]}, "run_times": {"this_property": ["Our DFT code, r²SCAN single point with density of states (8 atoms, 10×10×10 k-mesh, 17×17×17 k-mesh for the density of states, spin-polarised): 73 s on 16 vCPUs (AMD EPYC)."]}}